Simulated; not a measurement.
{"material": "amorphous SiO₂/largely crystalline HfO₂ with an oxide layer of 75% Tc and 25% B", "family": "dipole layers between amorphous silica and largely crystalline hafnia", "design": {"dopant": "B", "codopant": "Tc", "share": 75}, "added_cations_1e14_per_cm2": {"B": 1.81, "Tc": 5.44}, "method": "Learned potentials made this structure. NEP89 quenched the two films, and PET-MAD relaxed them, and then, with every mass set to 25 u, melted the middle of the stack at 5000 K, held it at 3200 K for 4.5 ps, cooled it to 1400 K in 9 ps and then to 100 K, and relaxed it. r²SCAN at 500 eV (PAW, Γ point, dipole correction) then relaxed it for up to 12 steps, towards 0.12 eV/Å. Atoms tagged 0 stayed where the potentials put them, and those tagged 2 moved as one body. The undoped stacks' and crystalline oxides' values were calculated beforehand in the DFT code, with the same PAW files. A threshold shift is the vacuum step of a blank, which is the same stack with a layer of HfO₂, less this stack's. In trials with Tc alone, no chain of bonds joined the silica to the hafnia in 8 of 11 cells. The shift of such a cell is that of two separate faces with the oxide between them, and not of a bonded gate stack.", "check_against_measurements": "This method missed its check: for six elements, differences between mean shifts were 0.32 V off, where 0.25 was allowed and predicting no change gives 0.44. That supports a large change's direction, and not its size. The other quantities are unchecked. No measured shift was compared for B. No measured shift was compared for Tc.", "limits": "There is no silicon channel, gate metal or fixed charge, and the layer was put at the interface by hand. The potentials have no explicit long-range electrostatics. PET-MAD's energies favour large dipoles more than r²SCAN's do, so it probably exaggerates differences between layers. The slab's free faces can set its gap. The melt's height is fixed by an assumed volume for each oxide, which the added thickness mostly repeats.", "note": "This is one small glass. Its step scatters from glass to glass by 0.6 to 1.2 V, depending on the layer, so only the mean of many is a prediction. A state's shares are as the DFT code divides it among the atoms, and another division would give other shares.", "zero_of_the_shifts": "The blank only adds HfO₂ to HfO₂, which should shift nothing, yet its vacuum step lies 0.26 ± 0.05 V from that of the stack with no layer, for an unknown cause. So the zero of these shifts is unsure by about that much, and those from the blank were mostly more negative than the measured ones.", "left_out_of_the_mean_because": "the gap was under 0.2 eV", "r2SCAN": {"vacuum_step_hafnia_less_silica_eV": 0.413, "slab_gap_eV": 0.104, "highest_filled_state_shares": {"O": 0.94, "Si": 0.0, "Hf": 0.04, "Tc": 0.01, "B": 0.0}, "lowest_empty_state_shares": {"O": 0.51, "Si": 0.01, "Hf": 0.0, "Tc": 0.47, "B": 0.01}, "threshold_shift_V": -2.19, "largest_force_left_eV_per_angstrom": 0.107, "dopants": {"B": {"effective_coordination_number": 2.89, "oxygen_bond_angstrom": 1.363, "share_of_its_oxygens_on_Si": 0.33, "share_of_its_oxygens_on_Hf": 0.5}, "Tc": {"effective_coordination_number": 3.79, "oxygen_bond_angstrom": 1.714, "share_of_its_oxygens_on_Si": 0.08, "share_of_its_oxygens_on_Hf": 0.33}}, "Si_O_Si_bridges": 45, "oxygens_on_one_Si": 6, "O_O_bonds": 0}, "structure_from_the_learned_potentials": {"cell_angstrom": [10.5, 10.5, 32.0], "elements": "O O Si O Si Si Si O O O O Si O O O O O O O Si O Si O Si O Si Si O O Si O Si O O O O O Si O O Si O Si Si O O Si O O O O Si Si O O O Si O Si O O O O O O O O Si O Si Si O O O O O Hf O O Hf Hf Hf O O Hf O O O O O Hf O O Hf Hf Hf Hf O O O O O Hf O Hf O O O Hf O O O O O O O Hf Hf Hf Hf Hf O Hf Hf O O O O O O Hf O O Hf O O O Hf O O Hf O O O Tc O O O O O O O O O O O O Tc B O O O Tc B O Tc O O O Tc O O Tc O O O", "tags": "10101110010010010110101010010010010000111011101000000100111001110110001011212111111121122221121212111121122121122222111111212111111121111221111111111111111111111111111111111111", "positions_angstrom": [[3.625, 1.533, 10.193], [4.858, 1.587, 7.742], [5.016, 6.91, 9.585], [4.294, 5.002, 6.82], [0.825, 3.996, 11.402], [3.095, 2.223, 11.59], [2.442, 7.551, 13.504], [9.667, 4.363, 6.224], [8.791, 8.791, 8.368], [1.508, 2.528, 11.427], [9.619, 6.216, 7.888], [8.195, 3.984, 6.845], [4.467, 5.859, 10.645], [8.882, 0.385, 5.273], [7.023, 5.058, 6.489], [10.092, 3.912, 10.38], [2.601, 3.229, 6.008], [2.279, 0.402, 15.109], [7.788, 2.652, 10.725], [2.325, 1.642, 6.109], [0.932, 7.04, 13.601], [7.65, 1.052, 6.119], [6.975, 0.02, 14.23], [9.894, 7.629, 8.624], [2.606, 9.103, 13.053], [5.708, 5.776, 7.077], [1.197, 8.036, 6.348], [9.187, 6.289, 12.732], [0.794, 8.129, 7.946], [0.125, 5.529, 6.794], [5.639, 8.246, 10.253], [8.999, 10.402, 8.373], [2.305, 1.253, 7.712], [3.282, 6.368, 12.782], [0.942, 1.291, 5.366], [7.701, 0.554, 7.671], [5.988, 5.991, 8.664], [3.509, 1.893, 8.619], [6.929, 0.032, 10.977], [7.872, 8.04, 11.449], [3.358, 5.235, 11.604], [0.524, 9.231, 5.496], [6.579, 8.968, 11.331], [3.146, 10.457, 13.851], [0.436, 4.424, 12.91], [8.339, 3.732, 8.442], [10.399, 5.763, 13.685], [3.242, 3.494, 8.628], [4.696, 9.592, 7.185], [5.389, 7.23, 6.415], [7.774, 2.646, 6.066], [4.857, 0.524, 6.484], [4.173, 8.086, 7.092], [8.007, 5.412, 10.579], [3.883, 7.493, 8.586], [3.593, 0.827, 5.5], [8.518, 3.963, 10.025], [4.697, 6.975, 17.168], [8.769, 6.715, 11.241], [1.544, 5.079, 7.454], [6.196, 0.616, 5.585], [5.822, 9.028, 12.763], [3.777, 3.685, 11.969], [9.935, 7.242, 10.213], [0.556, 6.672, 5.727], [9.209, 0.538, 9.841], [1.901, 5.114, 10.893], [10.387, 0.167, 5.853], [2.803, 8.039, 6.232], [2.924, 4.26, 7.223], [8.168, 1.089, 10.942], [10.269, 0.291, 7.463], [5.04, 2.752, 23.473], [8.563, 1.092, 23.944], [6.136, 4.502, 24.903], [5.681, 7.956, 21.808], [1.862, 6.249, 25.88], [2.574, 6.236, 23.97], [3.516, 1.47, 18.261], [1.786, 6.375, 22.007], [0.283, 4.512, 16.903], [6.79, 2.637, 20.311], [8.229, 2.603, 14.662], [8.575, 8.063, 23.916], [9.547, 1.0, 25.658], [3.044, 8.089, 22.119], [7.798, 6.341, 22.353], [6.135, 1.002, 24.911], [8.333, 2.75, 26.005], [3.191, 8.0, 25.842], [7.024, 6.255, 24.285], [4.704, 2.873, 20.369], [2.292, 9.07, 17.464], [1.862, 9.746, 25.884], [4.12, 8.009, 23.976], [7.025, 2.751, 24.286], [1.309, 3.003, 22.38], [8.331, 6.244, 26.0], [5.04, 6.208, 23.504], [9.571, 3.211, 17.792], [6.071, 9.374, 17.956], [7.746, 4.303, 20.229], [9.548, 4.5, 25.645], [3.653, 6.204, 20.414], [0.07, 2.314, 19.162], [3.187, 0.998, 25.831], [0.11, 2.742, 24.942], [7.948, 8.878, 19.855], [7.025, 9.752, 24.288], [8.503, 4.387, 23.866], [0.4, 4.814, 22.609], [8.33, 9.746, 26.011], [0.109, 6.248, 24.944], [0.109, 9.746, 24.953], [6.134, 8.002, 24.912], [0.822, 4.495, 26.718], [4.097, 4.483, 23.98], [4.125, 0.987, 23.99], [3.853, 0.932, 20.124], [8.91, 4.722, 21.807], [2.219, 1.614, 16.706], [10.1, 9.788, 21.238], [9.547, 8.0, 25.654], [8.998, 8.128, 21.872], [3.189, 4.502, 25.83], [1.567, 3.558, 18.415], [4.184, 9.165, 19.804], [6.358, 4.334, 16.184], [8.421, 1.302, 19.987], [5.926, 7.094, 19.377], [3.01, 4.121, 19.847], [5.073, 9.758, 23.554], [0.821, 1.0, 26.727], [9.102, 0.936, 21.955], [4.664, 10.205, 14.437], [1.494, 7.889, 19.796], [2.568, 2.737, 24.009], [1.861, 2.747, 25.878], [0.82, 7.995, 26.725], [0.826, 0.85, 18.012], [1.56, 9.777, 22.152], [2.941, 4.429, 22.056], [10.174, 9.002, 18.246], [2.547, 9.735, 24.028], [3.464, 6.392, 16.212], [0.489, 7.894, 22.517], [7.441, 2.536, 22.221], [8.949, 0.992, 12.395], [4.384, 2.409, 15.981], [8.246, 0.213, 17.706], [9.732, 0.319, 15.042], [9.727, 6.381, 20.675], [4.297, 4.389, 18.101], [2.017, 2.479, 20.545], [1.4, 3.162, 15.893], [10.093, 5.401, 15.201], [0.604, 1.054, 22.694], [1.24, 9.251, 18.774], [0.098, 5.921, 19.659], [1.291, 5.374, 20.192], [5.968, 0.597, 19.956], [10.286, 5.849, 18.38], [8.502, 1.031, 14.179], [5.794, 9.906, 13.798], [7.786, 9.817, 22.348], [5.313, 3.377, 17.064], [1.93, 10.378, 20.147], [3.976, 5.073, 15.308], [3.316, 0.694, 22.095], [4.756, 7.642, 20.432], [3.079, 7.686, 15.022], [2.046, 5.951, 17.081], [7.222, 10.132, 18.909], [10.007, 2.856, 21.2], [3.331, 1.131, 12.74], [6.374, 2.462, 18.077]]}, "structure_after_r2SCAN": {"cell_angstrom": [10.5, 10.5, 32.0], "elements": "O O Si O Si Si Si O O O O Si O O O O O O O Si O Si O Si O Si Si O O Si O Si O O O O O Si O O Si O Si Si O O Si O O O O Si Si O O O Si O Si O O O O O O O O Si O Si Si O O O O O Hf O O Hf Hf Hf O O Hf O O O O O Hf O O Hf Hf Hf Hf O O O O O Hf O Hf O O O Hf O O O O O O O Hf Hf Hf Hf Hf O Hf Hf O O O O O O Hf O O Hf O O O Hf O O Hf O O O Tc O O O O O O O O O O O O Tc B O O O Tc B O Tc O O O Tc O O Tc O O O", "tags": "10101110010010010110101010010010010000111011101000000100111001110110001011212111111121122221121212111121122121122222111111212111111121111221111111111111111111111111111111111111", "positions_angstrom": [[3.61, 1.466, 10.167], [4.858, 1.587, 7.742], [4.965, 6.84, 9.591], [4.294, 5.002, 6.82], [0.8, 3.823, 11.419], [3.099, 2.075, 11.609], [2.489, 7.369, 13.492], [9.667, 4.363, 6.224], [8.791, 8.791, 8.368], [1.504, 2.366, 11.492], [9.619, 6.216, 7.888], [8.195, 3.984, 6.845], [4.387, 5.704, 10.534], [8.882, 0.385, 5.273], [7.023, 5.058, 6.489], [10.093, 3.703, 10.363], [2.601, 3.229, 6.008], [2.237, 0.174, 15.032], [7.744, 2.574, 10.715], [2.325, 1.642, 6.109], [0.989, 6.842, 13.616], [7.65, 1.052, 6.119], [7.053, -0.356, 14.409], [9.894, 7.629, 8.624], [2.675, 8.909, 13.015], [5.708, 5.776, 7.077], [1.197, 8.036, 6.348], [9.217, 6.282, 12.727], [0.794, 8.129, 7.946], [0.125, 5.529, 6.794], [5.563, 8.141, 10.328], [8.999, 10.402, 8.373], [2.305, 1.253, 7.712], [3.318, 6.215, 12.717], [0.942, 1.291, 5.366], [7.701, 0.554, 7.671], [5.988, 5.991, 8.664], [3.509, 1.893, 8.619], [6.868, -0.062, 10.968], [7.876, 7.974, 11.38], [3.344, 5.074, 11.564], [0.524, 9.231, 5.496], [6.559, 8.866, 11.342], [3.165, 10.276, 13.823], [0.328, 4.285, 12.881], [8.339, 3.732, 8.442], [10.375, 5.638, 13.687], [3.242, 3.494, 8.628], [4.696, 9.592, 7.185], [5.389, 7.23, 6.415], [7.774, 2.646, 6.066], [4.857, 0.524, 6.484], [4.173, 8.086, 7.092], [8.072, 5.333, 10.592], [3.883, 7.493, 8.586], [3.593, 0.827, 5.5], [8.526, 3.873, 10.033], [4.734, 6.514, 17.058], [8.806, 6.664, 11.232], [1.544, 5.079, 7.454], [6.196, 0.616, 5.585], [5.871, 8.873, 12.802], [3.789, 3.539, 11.945], [9.962, 7.218, 10.202], [0.556, 6.672, 5.727], [9.174, 0.488, 9.873], [1.868, 4.936, 10.9], [10.387, 0.167, 5.853], [2.803, 8.039, 6.232], [2.924, 4.26, 7.223], [8.092, 1.01, 10.954], [10.269, 0.291, 7.463], [5.001, 2.248, 23.32], [8.518, 0.578, 23.784], [6.087, 3.994, 24.75], [5.637, 7.472, 21.696], [1.812, 5.74, 25.726], [2.542, 5.729, 23.822], [3.494, 1.094, 18.119], [1.768, 5.861, 21.895], [0.203, 4.155, 16.792], [6.751, 2.153, 20.167], [8.219, 2.201, 14.926], [8.524, 7.558, 23.766], [9.497, 0.491, 25.504], [3.023, 7.586, 21.941], [7.753, 5.848, 22.207], [6.085, 0.493, 24.757], [8.283, 2.241, 25.851], [3.142, 7.492, 25.688], [6.975, 5.746, 24.131], [4.663, 2.404, 20.218], [2.318, 8.679, 17.307], [1.812, 9.237, 25.73], [4.084, 7.507, 23.832], [6.976, 2.242, 24.132], [1.273, 2.49, 22.23], [8.281, 5.736, 25.847], [5.0, 5.696, 23.346], [9.514, 2.824, 17.65], [6.013, 8.901, 17.717], [7.712, 3.811, 20.099], [9.499, 3.992, 25.491], [3.627, 5.71, 20.277], [-0.044, 1.874, 19.035], [3.138, 0.49, 25.677], [0.06, 2.234, 24.788], [7.948, 8.486, 19.567], [6.975, 9.244, 24.135], [8.444, 3.869, 23.7], [0.369, 4.314, 22.477], [8.281, 9.238, 25.857], [0.06, 5.739, 24.791], [0.059, 9.237, 24.799], [6.085, 7.493, 24.758], [0.772, 3.987, 26.564], [4.065, 3.972, 23.846], [4.081, 0.484, 23.848], [3.807, 0.445, 19.958], [8.884, 4.24, 21.669], [2.136, 1.373, 16.674], [10.062, 9.274, 21.071], [9.497, 7.492, 25.5], [8.981, 7.621, 21.745], [3.14, 3.993, 25.676], [1.544, 3.09, 18.193], [4.158, 8.716, 19.698], [6.284, 4.045, 16.043], [8.426, 0.841, 19.78], [5.886, 6.638, 19.253], [2.993, 3.645, 19.725], [5.027, 9.257, 23.404], [0.772, 0.492, 26.573], [9.049, 0.417, 21.79], [4.682, 10.047, 14.457], [1.408, 7.43, 19.561], [2.528, 2.234, 23.858], [1.811, 2.239, 25.724], [0.771, 7.486, 26.571], [0.751, 0.459, 17.854], [1.525, 9.281, 21.985], [2.899, 3.915, 21.899], [10.166, 8.593, 17.945], [2.505, 9.234, 23.863], [3.456, 6.048, 16.106], [0.469, 7.394, 22.373], [7.368, 1.963, 22.054], [8.77, 0.887, 12.48], [4.352, 2.094, 15.823], [8.148, -0.15, 17.403], [9.845, 0.037, 14.965], [9.685, 5.912, 20.549], [4.24, 3.993, 17.956], [1.939, 2.014, 20.359], [1.313, 2.875, 15.695], [10.016, 5.23, 15.169], [0.552, 0.547, 22.522], [1.201, 8.813, 18.565], [0.081, 5.492, 19.546], [1.247, 4.892, 20.054], [5.937, 0.154, 19.702], [10.27, 5.474, 18.261], [8.502, 0.705, 14.278], [5.808, 9.674, 13.883], [7.742, 9.302, 22.172], [5.29, 3.028, 16.922], [1.867, 9.919, 19.97], [3.867, 4.768, 15.104], [3.277, 0.227, 21.923], [4.718, 7.174, 20.315], [3.164, 7.444, 14.988], [2.04, 5.617, 16.972], [7.175, 9.697, 18.628], [9.952, 2.379, 21.078], [3.397, 0.941, 12.699], [6.362, 2.104, 17.899]]}, "run_times": ["melt and quench of 2 cells with the learned potential PET-MAD, 64 runs (176 atoms): 3,810 to 7,221 s each on 4 vCPUs (AMD EPYC).", "r²SCAN relaxation, 127 runs (176 atoms): 197 to 989 s each on 16 vCPUs (AMD EPYC, Intel Xeon).", "HSE06 single point, 3 runs (176 atoms): 1,290 to 1,454 s each on 16 vCPUs (AMD EPYC, Intel Xeon)."]}